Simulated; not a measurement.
{"formula": "Na3Cr2USe6", "space_group": "C2/m", "property": "magnetic ground state among collinear orders", "method": {"name": "r²SCAN", "program": "dft", "known_error": "On compounds of Ce, Yb and the actinides in our tests, it told rightly whether a magnet has a net moment or is an antiferromagnet in 29 of 41, and gave moments to 30 of 43 that have no magnetic order. Its competing phases and elements may have used any of our builds. Put on one zero, their energies agreed within 0.13 meV per atom in nine of ten, but about one magnetic run in fifty ended in another state."}, "notes": ["The moments are spins alone, and a site's is that within a sphere whose radius is about 0.4 of its atom's shortest bond.", "A label such as Se1 counts that element's sites, in the structure's order.", "The values with spin–orbit coupling rest on a further run, with no atom moved and the spins started along c. All the others leave it out. A small change in an actinide's spin doesn't show that the coupling matters little.", "The polarisation is averaged over about 0.1 eV.", "A partly filled 5f shell has several states in r²SCAN, and a calculation can end in one that is up to 0.1 eV per atom above the lowest, with another gap and another ranking of the magnetic orders.", "The moments on uranium are the spins alone, without the orbital moment, which opposes the spin and is usually as large or larger. The real moments on uranium, and their order, may be quite different, or they may vanish.", "r²SCAN can give a metal moments that are too large, or that the real one lacks, and can choose the wrong order.", "r²SCAN puts the magnetic metals Cr, Fe and Co too low in energy beside many of their compounds, so this crystal's energy above the hull may be too high."], "caution": "Some of these results are doubtful; see the notes after them.", "structure": {"cell": {"a": 6.749, "b": 11.69, "c": 7.293, "beta": 108.13}, "sites": [["Na", "2a", 0, 0, 0], ["Na", "4g", 0, 0.3391, 0], ["Cr", "4h", 0, 0.1673, 0.5], ["U", "2d", 0, 0.5, 0.5], ["Se", "4i", 0.2132, 0, 0.7162], ["Se", "8j", 0.2522, 0.3204, 0.7162]], "relaxed_in": "r²SCAN", "starting_structure": "a calculated one from the Alexandria database"}, "values": {"magnetic_order": "ferromagnetic", "kind_of_order_is_decided_in_this_method": false, "net_moment_μB_per_formula_unit": 9.0, "magnetisation_T": 0.38, "site_moments_μB": {"Cr": 3.23, "U": 2.3, "Se1": -0.09, "Se2": -0.1}, "spin_polarisation_at_fermi_level_percent": 100, "whole_band_gap_of_the_insulating_spin_eV": 2.47, "with_spin_orbit": {"sizes_of_spin_moments_μB": {"Cr": 3.25, "U": 2.13}, "net_spin_moment_μB_per_formula_unit": 8.89}, "without_it_on_the_same_k_points": {"sizes_of_spin_moments_μB": {"Cr": 3.23, "U": 2.3}, "net_spin_moment_μB_per_formula_unit": 9.0}, "list_of_orders": [{"order": "parallel spins", "energy_meV_per_magnetic_atom": 0}, {"order": "spins opposed in none of the Cr–Cr pairs at 3.89 Å, half of the Cr–U pairs at 7.29 Å and half of the Cr–Cr pairs at 7.29 Å", "energy_meV_per_magnetic_atom": 1.3}, {"order": "spins opposed in none of the Cr–Cr pairs at 3.89 Å, all of the Cr–U pairs at 7.29 Å and all of the Cr–Cr pairs at 7.29 Å", "energy_meV_per_magnetic_atom": 2.4}, {"order": "spins opposed in all of the Cr–Cr pairs at 3.89 Å, none of the Cr–U pairs at 7.29 Å and half of the Cr–Cr pairs at 7.29 Å", "energy_meV_per_magnetic_atom": 74}, {"order": "Cr opposed to U (spins opposed in none of the Cr–Cr pairs at 3.89 Å, all of the Cr–U pairs at 7.29 Å and none of the Cr–Cr pairs at 7.29 Å) (1.8 μB on U)", "energy_meV_per_magnetic_atom": 147}]}, "ground_state": {"method": "r²SCAN", "program": "dft", "energy_above_hull_meV_per_atom": 17}, "notes_on_the_results": {"notes": ["By their coarse meshes of k-points, the list's energies can be several meV off.", "The magnetic order is undecided, since the lowest states are too close to rank with confidence. One of them has opposed spins and no net moment, and the values are for another.", "This is the lowest state found from 17 collinear starts. The list's distances and energies, per Cr or U atom, are from rougher runs with fewer k-points, on the structure relaxed from parallel spins. With the full k-points, and relaxed only where that promised a gain, the best other state of short period (spins opposed in none of the Cr–Cr pairs at 3.89 Å, all of Cr–U at 7.29 Å and all of Cr–Cr at 7.29 Å) lies 2.4 meV per Cr or U atom higher. An order that turns over less often, as with two layers up and two down, or unevenly, as with one spin in four, lies closer to parallel spins, at +1.3 meV per Cr or U atom with the full k-points, but isn't counted as the best other state. The list leaves out further states, from +74 up.", "It is a half-metal, with its gap in the minority spin. r²SCAN puts the filled 5f levels of uranium too high and the empty ones too low, which can close a gap, and then makes its magnetic order and spin polarisation unreliable.", "The ground state's bands, in r²SCAN, touch or overlap only slightly, and that functional can close a real gap.", "Spin–orbit coupling takes the ground state's density of states at the Fermi level from 0.09 to 0.12 per eV per atom."]}}